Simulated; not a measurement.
{"formula": "Mg2Al2Se4S", "space_group": "P-3m1", "property": "band gap", "method": {"name": "HSE06, without phonons or spin–orbit coupling, but for the values that name the coupling", "program": "dft", "known_error": "In our tests on 150 semiconductors to which it gave 1 to 4 eV, HSE06 missed the measured gap by 0.3 eV on average, and was up to about 1 eV too narrow in ionic ones."}, "notes": ["The change that spin–orbit coupling makes to the gap is from HSE06 made self-consistent with it.", "In our tests on 16 gaps under 4 eV, HSE06 with the coupling was 0.2 eV narrower than measured on average, and it can be 1 eV narrower in an ionic crystal."], "values": {"band_gap_eV": 2.4, "gap_type": "direct", "valence_top_at": "Γ", "conduction_bottom_at": "Γ", "least_direct_gap_eV": 2.4, "band_gap_with_spin_orbit_eV": 2.26, "least_direct_gap_with_spin_orbit_eV": 2.26}, "structure": {"cell": {"a": 3.83, "c": 15.908}, "sites": [["Mg", "2d", "1/3", "2/3", 0.0931], ["Al", "2d", "1/3", "2/3", 0.673], ["Se", "2d", "1/3", "2/3", 0.3944], ["Se", "2d", "1/3", "2/3", 0.8165], ["S", "1a", 0, 0, 0]], "relaxed_in": "r²SCAN+rVV10", "starting_structure": "a calculated one, made by putting other elements into a structure from the Materials Project or the Crystallography Open Database and relaxing it with the learned potential PET-OMat"}, "ground_state": {"method": "r²SCAN+rVV10", "program": "dft", "energy_above_hull_meV_per_atom": 29, "band_gap_eV": 2.06, "magnetic_order": "none"}, "run_times": {"this_property": ["HSE06 single point (9 atoms, 72 k-points): 14 s on 16 vCPUs (AMD EPYC).", "r²SCAN+SOC single point with band energies (9 atoms, 36 k-points, with a search for the band edges over many further k-points): 11 s on 16 vCPUs (AMD EPYC).", "HSE06+SOC single point (9 atoms, 72 k-points): 86 s on 16 vCPUs (AMD EPYC).", "r²SCAN single point, 2 runs (9 atoms): 6 s (72 k-points) and 9 s (225 k-points) on 4 vCPUs (AMD EPYC).", "r²SCAN single point with band energies, 2 runs (9 atoms, 72 k-points): 8 s (bands at 3 k-points) and 10 s (bands at 38 k-points) on 4 vCPUs (AMD EPYC).", "Together these used 32 vCPU-minutes."]}}